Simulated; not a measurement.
{"formula": "Y4PtIn", "space_group": "F-43m", "property": "optical response and colour of a metal", "method": {"name": "r²SCAN", "program": "dft", "known_error": "In our tests on 21 metals, its reflectance near 633 nm missed the measured one by 4 percentage points in the median, but by 19 to 28 in copper, TiN and AuAl₂, and in an earlier test by 38 in VN."}, "notes": ["The spectrum is that of independent particles, without local fields or spin–orbit coupling. The free electrons' damping isn't calculated, but taken as 0.1 eV. The transitions between bands are smeared by 0.1 eV, and their lifetimes, which would smooth peaks and dips, are left out.", "A reflectance is a flat surface's at normal incidence, and the colour is that of its mirror reflection in daylight. They and ε are means over polarisations. The film is free-standing and has that mean ε, and the sunlight is AM1.5G. The sphere is far smaller than the wavelength, and a value for a range is a mean over photon energy. The dip is the lowest clear local minimum from 390 to 750 nm, and its place is only rough.", "The lowest plasmon is taken as the first energy at which ε₁ rises through zero with an ε₂ under 2, or under 5 if that zero is sharp. The strongest peak of energy loss can lie far higher. Over 8 eV ε₁ often grazes zero, so the plasmon can be many eV wide, and another zero could have counted. Its energy hasn't been tested against measurement."], "values": {"unscreened_plasma_energy_of_free_electrons_eV": 1.46, "lowest_plasmon_eV": 12.49, "interband_onset_eV": null, "reflectance_percent": {"450 nm": 56, "550 nm": 55, "633 nm": 48, "650 nm": 48}, "permittivity_at_633_nm": {"ε1": 4.1, "ε2": 17}, "dip_in_reflectance": {"wavelength_nm": 640, "reflectance_percent": 48}, "interband_ε2": {"0.5 eV": 57, "0.75 eV": 36, "1 eV": 29, "1.25 eV": 29, "1.5 eV": 23, "2 eV": 18, "3 eV": 9.3, "5 eV": 7.5}, "colour_CIELAB": {"L*": 78, "a*": -5, "b*": -2, "C*": 6}, "sunlight_absorbed_by_an_opaque_piece_percent": 45, "daylight_through_a_10_nm_film_percent": 22, "absorption_of_a_small_sphere_in_water_um2_per_um3": {"400 to 700 nm": 18, "700 to 1350 nm": 5.7}, "mean_interband_ε2_from_800_to_2500_nm": 33}, "structure": {"cell": {"a": 13.769}, "sites": [["Y", "16e", 0.1011, 0.1011, 0.1011], ["Y", "24f", 0.3113, 0, 0], ["Y", "24g", 0.5595, 0.25, 0.25], ["Pt", "16e", 0.8927, 0.8927, 0.8927], ["In", "16e", 0.3335, 0.3335, 0.3335]], "relaxed_in": "r²SCAN", "starting_structure": "a calculated one from the Alexandria database"}, "ground_state": {"method": "r²SCAN", "program": "dft", "energy_above_hull_meV_per_atom": 1, "magnetic_order": "none"}, "notes_on_the_results": {"notes": ["The mean ε₁ first rises through zero at 0.31 eV, but with an ε₂ of 76 that is too damped to count as a plasmon. The lowest zero that is sharp, or has little loss, is the plasmon at 12.49 eV.", "Up to 8 eV, the mean ε₂ of the transitions between bands has local peaks of 22 at 2.2 eV and 10 at 4.6 eV. It is already over 1 at 0.3 eV, the lowest energy that is looked at, so no onset is given. A clear window, in which it stays under 1 just above the plasmon, is looked for only where the plasmon lies under 5 eV.", "The absorption of a small sphere of it in water has no strong, clear peak between 0.5 and 5 eV, but rises to 69 μm² per μm³ by 5 eV. The sphere's plasmon needs ε₁ near −3.5 and a small ε₂."]}, "run_times": {"this_property": ["r²SCAN single point with independent-particle optics (24 atoms, 5×5×5 k-mesh, 429 bands, k·p interpolation between the k-points): 3.3 min on 4 vCPUs (Intel Xeon)."]}}